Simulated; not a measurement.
{"formula": "Co3Ni2Ir6", "space_group": "P-1", "property": "relaxed structure and formation energy", "method": {"name": "r²SCAN", "program": "dft", "known_error": "On magnetic metals in our tests, it missed measured formation enthalpies by 0.08 eV per atom and volumes by 2% on average. Its competing phases and elements may have used any of our builds. Put on one zero, their energies agreed within 0.13 meV per atom in nine of ten, but about one magnetic run in fifty ended in another state."}, "notes": ["A learned potential took the relaxation's first steps, and DFT finished it. No distortion of lower symmetry was looked for, except any that an order of spins or orbitals brings, so the crystal may be unstable against one.", "The values with spin–orbit coupling rest on a further run, with no atom moved and the spins started along c. All the others leave it out.", "The hull is built from a list of measured and predicted phases of these elements, in the same method. Most of those were relaxed by a learned potential and then loosely by DFT, which in a few left the potential's cell as it was.", "In our tests the cohesive energies of 22 transition metals missed by 0.4 eV per atom on average, and a compound carries its elements' errors in proportion.", "The states at the Fermi level are averaged over about 0.1 eV.", "A label such as Co1 counts that element's sites, in the structure's order.", "The formation energy is relative to ferromagnetic fcc Co (lower in r²SCAN than its usual form), ferromagnetic fcc Ni and fcc Ir.", "Our list of phases has no other structure of this formula, so none was compared.", "r²SCAN puts the magnetic metals Cr, Fe and Co too low in energy beside many of their compounds, so one that has been made can seem unstable, most of all where that element is among its competing phases. In our tests, the formation energies of CoSb, Co₂P, Zr₂Co, HfCo₂, FeGe, FeSi and Cr₃Si lay about 0.1 to 0.2 eV per atom above measured ones, but those of Pt's alloys with Cr or Fe (CrPt₃, FePt, FePt₃ and Fe₃Pt) lay about as far below.", "r²SCAN can give a metal moments that are too large, or that the real one lacks, and can choose the wrong order."], "structure": {"cell": {"a": 4.547, "b": 5.88, "c": 5.915, "alpha": 107.7, "beta": 105.07, "gamma": 97.92}, "sites": [["Co", "1a", 0, 0, 0], ["Co", "2i", 0.3618, 0.2621, 0.453], ["Ni", "2i", 0.4557, 0.0876, 0.818], ["Ir", "2i", 0.0942, 0.8226, 0.3643], ["Ir", "2i", 0.1864, 0.6433, 0.7286], ["Ir", "2i", 0.2769, 0.4528, 0.0923]], "relaxed_in": "r²SCAN", "before_relaxation": {"source": "a calculated one from the Alexandria database", "space_group": "P-1", "cell": {"a": 4.582, "b": 5.885, "c": 5.934, "alpha": 107.53, "beta": 105.07, "gamma": 97.58}, "sites": [["Co", "1a", 0, 0, 0], ["Co", "2i", 0.3634, 0.2679, 0.4528], ["Ni", "2i", 0.4588, 0.0869, 0.8172], ["Ir", "2i", 0.0929, 0.8239, 0.3635], ["Ir", "2i", 0.1854, 0.64, 0.7251], ["Ir", "2i", 0.2749, 0.4468, 0.0926]]}}, "values": {"formation_energy_eV_per_atom": 0.039, "energy_above_hull_meV_per_atom": 50, "cohesive_energy_eV_per_atom": 5.98, "band_gap_eV": 0.0, "states_at_fermi_level_per_eV_per_atom": 0.9, "unenhanced_sommerfeld_coefficient_mJ_per_K2_per_mol_of_atoms": 2.12, "density_g_per_cm3": 17.0, "volume_Å3_per_atom": 12.85, "magnetic_order": "antiferromagnetic", "kind_of_order_is_decided_in_this_method": true, "net_moment_μB_per_formula_unit": 0.0, "formation_energy_with_spin_orbit_eV_per_atom": 0.03, "band_gap_with_spin_orbit_eV": 0.0, "states_at_fermi_level_with_spin_orbit_per_eV_per_atom": 0.92, "dimensions_of_bonding": 3, "is_polar": false, "nearest_neighbours_Å": {"Co–Ir": 2.53, "Ni–Ir": 2.56, "Co–Co": 2.6, "Ir–Ir": 2.61}, "neighbours": {"Co1": "2 Co at 2.60 Å, 6 Ir (2 at 2.61, 2 at 2.62 and 2 at 2.63 Å) and 4 Ni (2 at 2.62 and 2 at 2.63 Å) [cuboctahedron]", "Co2": "8 Ir at 2.53 to 2.70 Å, 2 Ni at 2.58 and 2.62 Å and 2 Co at 2.60 and 2.73 Å [cuboctahedron]", "Ni": "7 Ir at 2.56 to 2.65 Å, 4 Co (1 at 2.58, 2 at 2.62 and 1 at 2.63 Å) and 1 Ni at 2.62 Å [cuboctahedron]", "Ir1": "4 Co (1 at 2.53, 1 at 2.61 and 2 at 2.63 Å), 3 Ni (2 at 2.61 and 1 at 2.65 Å) and 5 Ir at 2.61 to 2.68 Å [cuboctahedron]", "Ir2": "2 Ni at 2.56 and 2.60 Å, 6 Ir at 2.61 to 2.68 Å and 4 Co (2 at 2.62, 1 at 2.65 and 1 at 2.70 Å) [cuboctahedron]", "Ir3": "7 Ir at 2.61 to 2.68 Å, 3 Co (1 at 2.61, 1 at 2.64 and 1 at 2.67 Å) and 2 Ni at 2.64 Å [cuboctahedron]"}, "lowest_mixture_of_other_formulas": [{"formula": "Ir", "share_of_atoms": 0.455}, {"formula": "Co3Ni", "space_group": "P6_3/mmc", "share_of_atoms": 0.364, "formation_energy_eV_per_atom": -0.021, "structure_is_from": "the Materials Project"}, {"formula": "NiIr", "space_group": "I4_1/amd", "share_of_atoms": 0.182, "formation_energy_eV_per_atom": -0.021, "structure_is_from": "Alexandria"}], "energy_above_that_mixture_meV_per_atom": 50}, "run_times": {"relaxation_and_ground_state": ["The learned potential PET-OMat, first guess at the structure, which DFT may not use (11 atoms): 9 s on 4 vCPUs (AMD EPYC).", "r²SCAN single point (11 atoms, 80 k-points, spin-polarised): 76 s on 4 vCPUs (Intel Xeon).", "r²SCAN single point, 27 runs: from 14 s (11 atoms, 360 k-points, spin-polarised, light settings) to 3.4 min (22 atoms, 180 k-points, spin-polarised, light settings) on 16 vCPUs, summing to 33 min.", "r²SCAN relaxation, 3 runs (spin-polarised, 5 steps): from 53 s (11 atoms, 288 k-points) to 2.0 min (22 atoms, 160 k-points) on 16 vCPUs (Intel Xeon), summing to 4.5 min.", "r²SCAN single point with band energies, 2 runs (22 atoms, 384 k-points, bands at 212 k-points, spin-polarised): 4.4 to 4.5 min each on 16 vCPUs (Intel Xeon).", "r²SCAN single point with density of states (22 atoms, 84 k-points, 672-point k-mesh for the density of states, spin-polarised): 2.8 min on 16 vCPUs (Intel Xeon).", "r²SCAN+SOC single point with density of states (22 atoms, 84 k-points, 672-point k-mesh for the density of states): 11 min on 16 vCPUs (Intel Xeon).", "Together these used 16 vCPU-hours."]}}